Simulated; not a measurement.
{"material": "amorphous SiO₂/largely crystalline HfO₂ with an oxide layer of 75% Sr and 25% Nb", "family": "dipole layers between amorphous silica and largely crystalline hafnia", "design": {"dopant": "Nb", "codopant": "Sr", "share": 75}, "added_cations_1e14_per_cm2": {"Nb": 1.81, "Sr": 5.44}, "method": "Learned potentials made this structure. NEP89 quenched the two films, and PET-MAD relaxed them, and then, with every mass set to 25 u, melted the middle of the stack at 5000 K, held it at 3200 K for 4.5 ps, cooled it to 1400 K in 9 ps and then to 100 K, and relaxed it. r²SCAN at 500 eV (PAW, Γ point, dipole correction) then relaxed it for up to 12 steps, towards 0.12 eV/Å. Atoms tagged 0 stayed where the potentials put them, and those tagged 2 moved as one body. The undoped stacks' and crystalline oxides' values were calculated beforehand in the DFT code, with the same PAW files. A threshold shift is the vacuum step of a blank, which is the same stack with a layer of HfO₂, less this stack's.", "check_against_measurements": "This method missed its check: for six elements, differences between mean shifts were 0.32 V off, where 0.25 was allowed and predicting no change gives 0.44. That supports a large change's direction, and not its size. The other quantities are unchecked. No measured shift was compared for Nb. Measured with Sr alone, in other stacks: the most negative of five caps of unknown dose (Kirsch et al., Applied Physics Letters, 2008), whose shifts were 0.25 to 0.6 V in size (Sivasubramani et al., VLSI Symposium 2007).", "limits": "There is no silicon channel, gate metal or fixed charge, and the layer was put at the interface by hand. The potentials have no explicit long-range electrostatics. PET-MAD's energies favour large dipoles more than r²SCAN's do, so it probably exaggerates differences between layers. The slab's free faces can set its gap. The melt's height is fixed by an assumed volume for each oxide, which the added thickness mostly repeats.", "note": "This is one small glass. Its step scatters from glass to glass by 0.6 to 1.2 V, depending on the layer, so only the mean of many is a prediction. A state's shares are as the DFT code divides it among the atoms, and another division would give other shares.", "zero_of_the_shifts": "The blank only adds HfO₂ to HfO₂, which should shift nothing, yet its vacuum step lies 0.26 ± 0.05 V from that of the stack with no layer, for an unknown cause. So the zero of these shifts is unsure by about that much, and those from the blank were mostly more negative than the measured ones.", "threshold_shift_of_all_cells_V": {"mean": -0.974, "standard_error": 0.083, "cells": 128, "mean_from_the_stack_with_no_layer": -0.709}, "r2SCAN": {"vacuum_step_hafnia_less_silica_eV": -0.587, "slab_gap_eV": 4.0, "highest_filled_state_shares": {"O": 0.96, "Si": 0.0, "Hf": 0.02, "Nb": 0.01, "Sr": 0.01}, "lowest_empty_state_shares": {"O": 0.33, "Si": 0.02, "Hf": 0.0, "Nb": 0.62, "Sr": 0.03}, "threshold_shift_V": -0.583, "largest_force_left_eV_per_angstrom": 0.105, "dopants": {"Nb": {"effective_coordination_number": 4.06, "oxygen_bond_angstrom": 1.901, "share_of_its_oxygens_on_Si": 0.3, "share_of_its_oxygens_on_Hf": 0.3}, "Sr": {"effective_coordination_number": 5.51, "oxygen_bond_angstrom": 2.534, "share_of_its_oxygens_on_Si": 0.32, "share_of_its_oxygens_on_Hf": 0.52}}, "Si_O_Si_bridges": 44, "oxygens_on_one_Si": 8, "O_O_bonds": 0}, "structure_from_the_learned_potentials": {"cell_angstrom": [10.5, 10.5, 29.0], "elements": "O O O O O Si Si O O O O O O O Si O O Si O O O Si Si Si Si O O Si O O O Si O Si O O O O O O O Si O O O Si O Si O O Si Si O O Si O Si O O Si Si O O O Si O Si O O Si O Si Hf Hf Hf Hf Hf O O O O Hf O O Hf O Hf Hf Hf O O O O Hf O Hf O O O O O O O O O O O O O O O Hf Hf O Hf O Hf O O O Hf O Hf O O O O Hf O Hf O Hf Hf Hf O O O O O O O O O Hf O O O Nb O O O Nb Sr Sr Sr O Sr O O O Sr O Sr", "tags": "1110111100111110000111101000101100000110110110000100000100101100011000012121212121222121221112221112222122112112122122121111221111112122122122111111111111111111111", "positions_angstrom": [[2.478, 8.016, 12.87], [2.311, 7.369, 10.226], [2.195, 4.482, 9.906], [6.349, 4.383, 5.661], [6.92, 9.049, 9.094], [2.97, 7.049, 11.665], [1.848, 4.274, 11.456], [4.603, 7.035, 11.497], [3.03, 7.819, 6.014], [0.044, 4.913, 8.392], [10.416, 0.256, 9.894], [8.075, 3.391, 12.004], [8.158, 10.357, 11.169], [6.541, 5.306, 11.463], [0.051, 8.091, 16.739], [4.617, 9.996, 6.182], [5.6, 1.878, 5.668], [1.66, 4.864, 8.448], [2.139, 3.711, 7.416], [2.384, 5.599, 12.252], [7.178, 7.864, 11.406], [6.643, 3.712, 11.33], [2.496, 8.849, 9.449], [7.954, 4.515, 5.926], [6.093, 6.728, 10.904], [3.749, 8.804, 8.363], [10.024, 2.492, 7.347], [2.183, 3.877, 5.795], [6.529, 3.072, 9.833], [4.959, 3.397, 7.741], [10.333, 9.224, 15.654], [9.534, 3.093, 11.376], [3.728, 3.622, 5.365], [8.817, 10.15, 6.062], [9.662, 0.844, 5.33], [1.021, 2.878, 5.2], [1.15, 9.013, 8.36], [5.371, 3.147, 12.176], [6.248, 6.588, 9.289], [2.187, 6.271, 7.853], [0.256, 4.126, 11.747], [4.097, 2.262, 11.621], [5.723, 0.973, 8.14], [9.323, 8.462, 9.772], [10.375, 9.596, 12.397], [6.803, 7.678, 8.213], [1.872, 5.429, 5.386], [10.202, 9.527, 8.844], [5.679, 7.827, 7.044], [2.756, 9.793, 10.745], [5.149, 3.364, 6.113], [10.038, 2.383, 5.72], [9.385, 9.998, 7.563], [8.171, 4.303, 7.541], [5.798, 0.552, 6.558], [4.179, 2.11, 10.008], [9.48, 3.697, 8.289], [8.848, 3.365, 5.18], [9.972, 1.678, 12.002], [4.233, 8.568, 6.849], [7.883, 8.965, 10.4], [9.31, 3.115, 9.776], [7.244, 10.468, 6.179], [8.555, 5.945, 5.409], [9.135, 7.288, 6.128], [2.701, 3.024, 12.019], [5.363, 2.361, 8.921], [8.223, 7.359, 7.487], [0.26, 7.228, 6.306], [1.817, 6.752, 6.342], [8.934, 8.699, 5.327], [9.796, 0.168, 11.41], [0.985, 1.32, 23.384], [5.349, 4.812, 19.824], [3.579, 3.07, 22.299], [10.469, 8.304, 19.736], [8.827, 6.57, 22.276], [3.829, 2.975, 20.092], [2.463, 4.819, 22.004], [6.345, 10.163, 19.743], [7.708, 4.821, 21.991], [2.725, 3.027, 18.231], [4.95, 3.074, 23.773], [7.392, 10.064, 23.809], [6.244, 1.318, 23.395], [9.116, 10.02, 20.026], [3.58, 6.572, 22.296], [7.87, 3.089, 18.406], [8.825, 10.07, 22.275], [2.136, 3.068, 23.82], [3.656, 6.42, 16.358], [1.176, 6.631, 19.678], [8.942, 5.553, 14.115], [6.244, 4.82, 23.393], [10.194, 3.07, 23.751], [0.989, 4.818, 23.386], [10.471, 3.69, 15.634], [4.206, 0.912, 12.45], [7.745, 3.535, 16.249], [4.989, 1.326, 21.814], [4.99, 8.32, 21.812], [7.393, 6.57, 23.807], [2.135, 6.57, 23.813], [3.835, 10.077, 20.204], [7.709, 8.319, 21.988], [10.236, 1.323, 21.794], [6.434, 3.05, 20.015], [9.133, 3.03, 20.056], [10.237, 8.324, 21.796], [6.403, 6.595, 19.99], [3.925, 1.117, 18.124], [6.246, 8.318, 23.391], [7.82, 6.564, 18.436], [7.392, 3.071, 23.809], [0.988, 8.321, 23.384], [3.881, 6.618, 20.078], [3.578, 10.073, 22.296], [4.948, 10.073, 23.768], [6.838, 10.127, 16.291], [2.134, 10.071, 23.817], [2.627, 10.059, 18.562], [9.138, 6.629, 20.114], [5.246, 1.388, 19.71], [6.527, 1.568, 18.024], [10.195, 6.571, 23.75], [4.949, 6.572, 23.772], [1.12, 3.017, 19.668], [5.3, 8.344, 19.721], [1.366, 8.392, 17.757], [2.868, 6.495, 18.233], [3.95, 8.471, 18.164], [0.153, 4.827, 19.572], [8.826, 3.071, 22.276], [10.449, 1.277, 19.579], [2.461, 1.322, 22.001], [10.237, 4.818, 21.798], [6.712, 4.805, 18.306], [2.464, 8.324, 22.003], [4.987, 4.825, 21.813], [1.15, 10.014, 19.911], [10.193, 10.076, 23.75], [7.708, 1.32, 21.998], [9.115, 1.297, 17.999], [7.594, 10.247, 18.074], [6.728, 8.28, 18.192], [7.549, 6.351, 16.398], [9.368, 8.156, 17.934], [9.04, 4.917, 15.776], [0.13, 6.617, 16.05], [1.392, 1.159, 17.918], [1.879, 0.39, 13.978], [3.026, 9.958, 13.002], [5.616, 8.108, 15.887], [4.931, 1.082, 15.758], [5.44, 4.659, 16.28], [9.265, 4.876, 18.096], [0.141, 1.167, 15.628], [1.606, 4.818, 17.952], [4.074, 4.739, 18.311], [4.248, 9.576, 14.372], [10.224, 7.703, 13.616], [3.397, 3.102, 16.289], [1.979, 4.918, 15.304]]}, "structure_after_r2SCAN": {"cell_angstrom": [10.5, 10.5, 29.0], "elements": "O O O O O Si Si O O O O O O O Si O O Si O O O Si Si Si Si O O Si O O O Si O Si O O O O O O O Si O O O Si O Si O O Si Si O O Si O Si O O Si Si O O O Si O Si O O Si O Si Hf Hf Hf Hf Hf O O O O Hf O O Hf O Hf Hf Hf O O O O Hf O Hf O O O O O O O O O O O O O O O Hf Hf O Hf O Hf O O O Hf O Hf O O O O Hf O Hf O Hf Hf Hf O O O O O O O O O Hf O O O Nb O O O Nb Sr Sr Sr O Sr O O O Sr O Sr", "tags": "1110111100111110000111101000101100000110110110000100000100101100011000012121212121222121221112221112222122112112122122121111221111112122122122111111111111111111111", "positions_angstrom": [[2.471, 7.958, 12.723], [2.322, 7.329, 10.16], [2.283, 4.43, 9.846], [6.349, 4.383, 5.661], [6.9, 9.054, 9.069], [3.003, 6.973, 11.585], [1.887, 4.19, 11.37], [4.633, 6.965, 11.426], [3.03, 7.819, 6.014], [0.044, 4.913, 8.392], [10.421, 0.25, 9.89], [8.034, 3.257, 11.973], [8.102, 10.432, 11.064], [6.644, 5.306, 11.45], [0.426, 7.579, 16.008], [4.617, 9.996, 6.182], [5.6, 1.878, 5.668], [1.66, 4.864, 8.448], [2.139, 3.711, 7.416], [2.418, 5.526, 12.145], [7.168, 7.885, 11.371], [6.652, 3.705, 11.294], [2.492, 8.816, 9.41], [7.954, 4.515, 5.926], [6.138, 6.702, 10.871], [3.749, 8.804, 8.363], [10.024, 2.492, 7.347], [2.183, 3.877, 5.795], [6.522, 3.074, 9.805], [4.959, 3.397, 7.741], [10.672, 8.752, 14.994], [9.522, 3.091, 11.359], [3.728, 3.622, 5.365], [8.817, 10.15, 6.062], [9.662, 0.844, 5.33], [1.021, 2.878, 5.2], [1.15, 9.013, 8.36], [5.344, 3.228, 12.141], [6.28, 6.56, 9.263], [2.187, 6.271, 7.853], [0.3, 4.085, 11.59], [4.137, 2.239, 11.601], [5.723, 0.973, 8.14], [9.311, 8.472, 9.782], [10.193, 9.639, 12.433], [6.803, 7.678, 8.213], [1.872, 5.429, 5.386], [10.202, 9.527, 8.844], [5.679, 7.827, 7.044], [2.772, 9.775, 10.675], [5.149, 3.364, 6.113], [10.038, 2.383, 5.72], [9.385, 9.998, 7.563], [8.171, 4.303, 7.541], [5.798, 0.552, 6.558], [4.16, 2.14, 9.981], [9.48, 3.697, 8.289], [8.848, 3.365, 5.18], [9.977, 1.681, 11.986], [4.233, 8.568, 6.849], [7.857, 9.001, 10.375], [9.268, 3.106, 9.759], [7.244, 10.468, 6.179], [8.555, 5.945, 5.409], [9.135, 7.288, 6.128], [2.716, 2.96, 12.017], [5.355, 2.361, 8.911], [8.223, 7.359, 7.487], [0.26, 7.228, 6.306], [1.817, 6.752, 6.342], [8.934, 8.699, 5.327], [9.735, 0.192, 11.378], [1.377, 0.808, 22.576], [5.722, 4.302, 19.02], [3.972, 2.559, 21.492], [10.883, 7.792, 18.949], [9.22, 6.058, 21.468], [4.227, 2.469, 19.28], [2.856, 4.307, 21.196], [6.737, 9.658, 18.996], [8.1, 4.309, 21.184], [3.116, 2.5, 17.439], [5.343, 2.563, 22.965], [7.785, 9.553, 23.002], [6.637, 0.807, 22.588], [9.505, 9.506, 19.205], [3.973, 6.06, 21.489], [8.236, 2.594, 17.622], [9.218, 9.558, 21.467], [2.529, 2.556, 23.013], [3.975, 5.948, 15.568], [1.563, 6.109, 18.888], [9.148, 5.212, 13.382], [6.637, 4.308, 22.585], [10.587, 2.558, 22.943], [1.382, 4.306, 22.578], [10.711, 3.25, 14.728], [4.427, 0.862, 12.32], [8.057, 3.022, 15.438], [5.382, 0.815, 21.006], [5.382, 7.809, 21.005], [7.786, 6.058, 22.999], [2.528, 6.059, 23.005], [4.21, 9.576, 19.385], [8.102, 7.808, 21.181], [10.629, 0.812, 20.987], [6.825, 2.541, 19.222], [9.525, 2.554, 19.246], [10.63, 7.812, 20.988], [6.776, 6.09, 19.202], [4.347, 0.61, 17.311], [6.639, 7.806, 22.583], [8.184, 6.059, 17.674], [7.785, 2.56, 23.001], [1.381, 7.809, 22.576], [4.26, 6.13, 19.294], [3.97, 9.562, 21.488], [5.341, 9.562, 22.96], [7.417, 9.642, 15.521], [2.527, 9.559, 23.009], [3.023, 9.572, 17.723], [9.529, 6.093, 19.325], [5.638, 0.872, 18.914], [6.945, 1.035, 17.261], [10.588, 6.06, 22.943], [5.341, 6.06, 22.965], [1.513, 2.54, 18.915], [5.677, 7.847, 18.934], [1.761, 7.849, 16.98], [3.235, 5.993, 17.457], [4.349, 7.962, 17.363], [0.518, 4.318, 18.764], [9.218, 2.559, 21.468], [10.878, 0.795, 18.773], [2.854, 0.811, 21.193], [10.63, 4.307, 20.99], [7.083, 4.298, 17.518], [2.856, 7.812, 21.195], [5.38, 4.313, 21.005], [1.548, 9.501, 19.085], [10.585, 9.564, 22.942], [8.101, 0.808, 21.19], [9.52, 0.818, 17.217], [8.042, 9.73, 17.367], [7.12, 7.8, 17.438], [7.856, 5.884, 15.653], [9.748, 7.619, 17.194], [9.332, 4.473, 15.004], [0.429, 6.129, 15.275], [1.806, 0.714, 17.186], [2.069, 0.322, 13.685], [3.199, 9.851, 12.787], [5.924, 7.723, 15.252], [5.576, 0.782, 15.072], [5.777, 4.262, 15.45], [9.627, 4.375, 17.263], [-0.108, 0.683, 14.717], [1.964, 4.296, 17.147], [4.442, 4.278, 17.525], [4.471, 9.349, 14.041], [10.37, 7.372, 13.028], [3.854, 2.65, 15.548], [2.304, 4.355, 14.632]]}, "run_times": ["melt and quench of 2 cells with the learned potential PET-MAD, 64 runs (163 atoms): 3,030 to 8,620 s each on 4 vCPUs (AMD EPYC, Intel Xeon).", "r²SCAN relaxation, 128 runs (163 atoms): 146 to 1,236 s each on 16 vCPUs (AMD EPYC, Intel Xeon).", "HSE06 single point, 4 runs (163 atoms): 432 to 804 s each on 16 vCPUs (AMD EPYC)."]}